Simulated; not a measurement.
{"formula": "CaMnO3", "space_group": "P6_322", "property": "orbital make-up of the electronic states", "method": {"name": "r²SCAN+U (U = 1.7 eV on Mn), with Löwdin's projections of the states", "program": "our DFT code", "known_error": "In our tests on eleven compounds of Cr to Ni, VASP's U, which acts on other orbitals than our DFT code's, gave the d states 1 to 9 points more of the valence edge, in one made the lowest empty state another band's, and moved the d states' centre up by up to 0.4 eV and the anion's p down by up to 0.6 in the five where those were compared, while another choice of orbitals often changes a share by 10 to 60% of itself."}, "notes": ["Our DFT code projects the states on free atoms' orbitals, made orthogonal by Löwdin's method, and our own script averages over energy, so counts and shares are approximate.", "A shell's centre is the mean energy of the middle 80% of its filled states, over all its element's atoms, and its marks are the means around their 10% and 90% points. Its count includes its share of the bonds, so a formally empty shell has one too.", "What a shell has below the lowest energy that is counted, as in the 2s bands of N, O and F, is left out, so its count can be short.", "Energies are from the valence-band top, and states are counted down to −12 eV. A shell may have gaps between its marks, so its centre is a mean and needn't be a level. Weight in a distant band can pull a mark far out, and the centre too.", "The U lowers the filled states of the shell that it acts on and raises the empty ones, so these figures depend on its size.", "The shares of the highest filled and the lowest empty state are means over any states that are degenerate with them. Those within 0.3 eV can differ, since a flatter band nearby can outweigh that state.", "The rest of the states lies in shells that aren't named, such as most elements' outer s, or in no orbital, as between the atoms. Most metals' empty p shells aren't projected on, so their neighbours' counts and shares take in part of that weight.", "The empty d shell of Ca is projected on for the shares, and not for the counts.", "The d shell of Ca is wide enough to take in part of the neighbours' states, so its weight in the filled states can be too high.", "The remaining notes are on the crystal's structure and ground state.", "In our tests on oxides, the gap in r²SCAN with a U missed measured ones by 0.5 eV on average, and was about as often too wide as too narrow.", "r²SCAN+U can choose the wrong magnetic order, or give one to a crystal that really has none."], "caution": "The crystal's structure or ground state is in some doubt; see the notes after the results.", "structure": {"cell": {"a": 5.448, "c": 4.911}, "sites": [["Ca", "2c", "1/3", "2/3", 0.25], ["Mn", "2b", 0, 0, 0.25], ["O", "6g", 0.7329, 0, 0]], "relaxed_in": "r²SCAN+U (U = 1.7 eV on Mn)", "starting_structure": "a calculated one from the Alexandria database"}, "values": {"filled_shells": {"Mn 3d": {"electrons_per_atom": 4.8, "centre_eV": -3.52, "lower_mark_eV": -5.3, "upper_mark_eV": -0.9}, "O 2p": {"electrons_per_atom": 5.1, "centre_eV": -2.14, "lower_mark_eV": -4.4, "upper_mark_eV": -0.4}}, "shares_within_0.3_eV_of_the_valence_band_top_percent": {"O 2p": 95, "Ca 3d": 3, "Mn 3d": 1, "the rest": 1}, "shares_within_0.3_eV_of_the_conduction_band_bottom_percent": {"Mn 3d": 58, "O 2p": 34, "Ca 3d": 3, "the rest": 4}, "shares_of_the_highest_filled_state_percent": {"O 2p": 99, "the rest": 1}, "shares_of_the_lowest_empty_state_percent": {"Mn 3d": 55, "O 2p": 35, "Ca 3d": 6, "the rest": 5}}, "ground_state": {"method": "r²SCAN+U", "program": "our DFT code", "energy_above_hull_meV_per_atom": 25, "magnetic_order": "antiferromagnetic"}, "notes_on_the_results": {"notes": ["The remaining notes are on the crystal's structure and ground state.", "Another structure of this formula, one from the Materials Project in space group Pnma, lies 12 meV per atom below the crystal."]}, "run_times": {"this_property": ["Our DFT code, r²SCAN+U single point with density of states, 2 runs (10 atoms, 180 k-points, 1,584-point k-mesh for the density of states, spin-polarised): 33 to 44 s each on 16 vCPUs (AMD EPYC).", "Of these, the runs added for the analysis of the shells (methods run: r²SCAN+U) used 12 vCPU-minutes.", "Of these, the runs added for the analysis of the band edges (methods run: r²SCAN+U) used 8.8 vCPU-minutes.", "A calculation may also rest on runs that weren't added for it."]}}